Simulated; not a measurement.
{"formula": "RbNi(CN)2Br", "space_group": "I4/mmm", "property": "dielectric response", "method": {"name": "r²SCAN finite displacements for the vibrations and the Born charges, by forces and Berry phases, and HSE06 perturbation theory for the electronic permittivity, at 0 K, in its magnetic order and averaged over that order's domains", "program": "dft", "known_error": "In our tests of this method on magnetic insulators in which HSE06 gave a value, most of them with a U, the electronic permittivity was typically 5% from the measured one (12 crystals, whose mean errors reached 10%), and the static one typically 7% (15, many measured at room temperature, whose mean errors reached 21%)."}, "notes": ["Perturbation theory here doesn't take r²SCAN with spin, so the electronic permittivity is HSE06's, on the same structure.", "The indices and the reflectance, at normal incidence, hold well below the gap and above the vibrations, and the polarisability is by Clausius and Mossotti's relation. A single permittivity is a mean over directions, and the single index and the reflectance follow from the mean electronic permittivity. The principal indices are listed lowest first, and the birefringence is their spread.", "Tensors have x along a and y in the plane of a and b, and a Born tensor is that of the atom at its site's listed position, with a row for each direction of the field. An element's sites are numbered in the structure's order.", "The listed frequencies are harmonic, at Γ and transverse, with each degenerate set given once, and a negative one is imaginary. Stability away from Γ wasn't calculated.", "The remaining notes are on the crystal's structure and ground state.", "r²SCAN can choose the wrong magnetic order, or give one to a crystal that really has none."], "caution": "Some of these results are doubtful; see the notes after them.", "values": {"static_permittivity": null, "electronic_permittivity": 3.03, "ionic_permittivity": null, "refractive_index": 1.74, "principal_refractive_indices": [1.729, 1.729, 1.761], "birefringence": 0.032, "reflectance_below_the_gap": 0.073, "electronic_polarisability_Å3_per_formula_unit": 13.8, "static_permittivity_tensor": null, "electronic_permittivity_tensor": [[2.99, 0, 0], [0, 2.99, 0], [0, 0, 3.1]], "born_charges_e": [{"site": "Rb", "mean": 1.23, "tensor": [[1.28, 0, 0], [0, 1.28, 0], [0, 0, 1.12]]}, {"site": "Ni1", "mean": -0.15, "tensor": [[-1.06, 0, 0], [0, -1.06, 0], [0, 0, 1.67]]}, {"site": "Ni2", "mean": 1.9, "tensor": [[1.53, 0, 0], [0, 1.53, 0], [0, 0, 2.63]]}, {"site": "C", "mean": 0.34, "tensor": [[0.66, 0.32, 0], [0.32, 0.66, 0], [0, 0, -0.3]]}, {"site": "N", "mean": -0.77, "tensor": [[-0.95, -0.44, 0], [-0.44, -0.95, 0], [0, 0, -0.43]]}, {"site": "Br", "mean": -1.24, "tensor": [[-0.95, 0, 0], [0, -0.95, 0], [0, 0, -1.81]]}], "infrared_active_frequencies_cm-1": [-18, 47, 76, 89, 151, 250, 256, 262, 466, 479, 582, 2196], "permittivity_that_each_adds": null, "other_optical_frequencies_cm-1": [-7, 22, 23, 74, 118, 162, 185, 281, 353, 362, 426, 486, 523, 524, 2205, 2232], "highest_polar_longitudinal_frequency_cm-1": 2202}, "structure": {"cell": {"a": 7.068, "c": 11.517}, "sites": [["Rb", "4d", 0, 0.5, 0.25], ["Ni", "2a", 0, 0, 0], ["Ni", "2b", 0, 0, 0.5], ["C", "8h", 0.183, 0.183, 0], ["N", "8h", 0.2992, 0.2992, 0], ["Br", "4e", 0, 0, 0.2714]], "relaxed_in": "r²SCAN", "starting_structure": "a calculated one from the Materials Project"}, "ground_state": {"method": "r²SCAN", "program": "dft", "energy_above_hull_meV_per_atom": 178, "magnetic_order": "antiferromagnetic"}, "notes_on_the_results": {"notes": ["Those differ slightly, which adds to the error of any difference between the runs, and can by itself fail a check.", "The static permittivity is too unsure to count as a result. A polar vibration, at 18i cm⁻¹, is too near zero to tell whether the crystal would distort, since for such a vibration a real frequency under 20 cm⁻¹ can't be told from an imaginary one. From the electrons and the real vibrations alone, the static permittivity would be 6.10 in the plane of a and b and 5.58 along c, with a mean of 5.92. That leaves out a polar vibration that came out imaginary or at zero, so a real crystal's value may be far higher for a field along that vibration's dipole.", "The lowest optical vibration's kinetic energy is 68% Rb and 16% Br, and the highest one's 56% C and 44% N.", "The structure's symmetry forbids piezoelectricity.", "For comparison, the crystal was relaxed again and calculated wholly in PBEsol, with a U of 6.2 eV on Ni. Its volume there is 0.4% larger. Its gap on the k-mesh is then 2.56 eV. That gives a mean electronic permittivity of 3.28 and no firm static one, with the lowest vibration at 13i cm⁻¹. That relaxation, and any run in PBEsol with phonons or Berry phases, count in this record's times, but not in its values.", "The remaining notes are on the crystal's structure and ground state.", "Without a U, the gap in r²SCAN of a compound with moments on an open d shell can be several times too narrow."]}, "run_times": {"this_property": ["r²SCAN finite-difference Γ-point phonons with their ground state (28 atoms, 30 k-points, spin-polarised): 15 min on 16 vCPUs (Intel Xeon).", "r²SCAN single point with Berry-phase polarisation, 25 runs (28 atoms, 4×4×4 k-mesh, spin-polarised): 26 to 89 s each on 16 vCPUs, summing to 23 min.", "HSE06 single point (28 atoms, 15 k-points, spin-polarised): 1.9 min on 16 vCPUs (Intel Xeon).", "HSE06 DFPT permittivity and Born charges with their ground state (28 atoms, 15 k-points, spin-polarised): 41 min on 32 vCPUs (Intel Xeon).", "PBEsol+U single point, 3 runs (28 atoms, 25 k-points, spin-polarised): 22 to 41 s each on 4 vCPUs (AMD EPYC), summing to 86 s.", "PBEsol+U single point (28 atoms, 64 k-points, spin-polarised): 18 s on 16 vCPUs (AMD EPYC).", "PBEsol+U search for the lowest filling of the orbitals (28 atoms, 4 k-points, spin-polarised, light settings): 35 s on 4 vCPUs (AMD EPYC).", "PBEsol+U single point (28 atoms, 25 k-points, spin-polarised): 73 s on 4 vCPUs (AMD EPYC).", "PBEsol+U single point (28 atoms, 25 k-points, spin-polarised): 2.5 min on 16 vCPUs (AMD EPYC).", "PBEsol+U relaxation (28 atoms, 25 k-points, spin-polarised, 5 steps): 20 s on 16 vCPUs (AMD EPYC).", "PBEsol+U single point with band energies, 3 runs (28 atoms, 64 k-points, spin-polarised): from 23 s (bands at 22 k-points) to 40 s (bands at 56 k-points) on 16 vCPUs (AMD EPYC), summing to 94 s.", "PBEsol+U DFPT Γ-point phonons, permittivity and Born charges with their ground state (28 atoms, 30 k-points, further k-points of its own for the field's response, spin-polarised): 3.8 min on 16 vCPUs (Intel Xeon).", "Together these used 35 vCPU-hours."]}}